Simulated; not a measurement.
{"material": "amorphous SiO₂/largely crystalline HfO₂ with an oxide layer of 50% Ge and 50% Li, at 3.6×10¹⁴ cations/cm²", "family": "thinner and thicker dipole layers between amorphous silica and largely crystalline hafnia", "design": {"dopant": "Li", "codopant": "Ge", "share": 50, "cations": 4}, "added_cations_1e14_per_cm2": {"Ge": 1.81, "Li": 1.81}, "method": "Learned potentials made this structure. NEP89 quenched the two films, and PET-MAD relaxed them, and then, with every mass set to 25 u, melted the middle of the stack at 5000 K, held it at 3200 K for 4.5 ps, cooled it to 1400 K in 9 ps and then to 100 K, and relaxed it. r²SCAN at 500 eV (PAW, Γ point, dipole correction) then relaxed it for up to 12 steps, towards 0.12 eV/Å. Atoms tagged 0 stayed where the potentials put them, and those tagged 2 moved as one body. The undoped stacks' and crystalline oxides' values were calculated beforehand in the DFT code, with the same PAW files. A threshold shift is the vacuum step of a blank, which is the same stack with a layer of HfO₂, less this stack's. The blank's layer has as many cations as this one. What HSE06 adds to the blank is taken from a blank with eight. No cell was tested for whether bonds still join the silica to the hafnia.", "check_against_measurements": "At this dose the method failed its check. With La, Al and Y, mean shifts from the blank were 0.165 V off, where predicting no shift gives 0.166, though the three came out in the measured order. From the stack with no layer, which wasn't the check's zero, they were 0.05 V off. The measured values were interpolated or scaled from other doses, and the other elements and quantities are unchecked at this one. No measured shift was compared for Ge. No measured shift was compared for Li.", "limits": "There is no silicon channel, gate metal or fixed charge, and the layer was put at the interface by hand. The potentials have no explicit long-range electrostatics. PET-MAD's energies favour large dipoles more than r²SCAN's do, so it probably exaggerates differences between layers. The slab's free faces can set its gap. The melt's height is fixed by an assumed volume for each oxide, which the added thickness mostly repeats.", "note": "This is one small glass. Its step scatters from glass to glass by 0.6 to 1.2 V, depending on the layer, so only the mean of many is a prediction. A state's shares are as the DFT code divides it among the atoms, and another division would give other shares.", "zero_of_the_shifts": "The blank only adds HfO₂ to HfO₂, which should shift nothing, yet its vacuum step lies 0.21 ± 0.05 V from that of the stack with no layer, for an unknown cause. So the zero of these shifts is unsure by about that much, and those from the blank were mostly more negative than the measured ones.", "threshold_shift_of_all_cells_V": {"mean": -0.476, "standard_error": 0.076, "cells": 126, "mean_from_the_stack_with_no_layer": -0.257}, "r2SCAN": {"vacuum_step_hafnia_less_silica_eV": -1.422, "slab_gap_eV": 4.367, "highest_filled_state_shares": {"O": 0.95, "Si": 0.0, "Hf": 0.03, "Ge": 0.02, "Li": 0.0}, "lowest_empty_state_shares": {"O": 0.4, "Si": 0.0, "Hf": 0.6, "Ge": 0.0, "Li": 0.0}, "threshold_shift_V": 0.109, "largest_force_left_eV_per_angstrom": 0.094, "dopants": {"Ge": {"effective_coordination_number": 3.94, "oxygen_bond_angstrom": 1.757, "share_of_its_oxygens_on_Si": 0.38, "share_of_its_oxygens_on_Hf": 0.62}, "Li": {"effective_coordination_number": 3.25, "oxygen_bond_angstrom": 2.02, "share_of_its_oxygens_on_Si": 0.14, "share_of_its_oxygens_on_Hf": 0.86}}, "Si_O_Si_bridges": 44, "oxygens_on_one_Si": 8, "O_O_bonds": 0}, "structure_from_the_learned_potentials": {"cell_angstrom": [10.5, 10.5, 27.0], "elements": "O Si O Si O O O Si Si Si Si O O O O O O O Si O O O O O O O O Si Si O O O Si Si Si Si O O O O O Si O Si Si O O Si O O O Si Si Si O O Si O O O O O O O O O O Si Si O O Si O O O O Hf O Hf O Hf O O O O O O O Hf O O O O Hf O Hf Hf Hf Hf Hf O O O O O O O O Hf Hf O O O O O O O O Hf Hf O O Hf O Hf O O Hf O Hf O Hf O O Hf O Hf O Hf Hf O Hf O O O Ge O Li Li O O O Ge", "tags": "111000110111011110001100110111010010110011110001111000000001000001000001122112111111121221121221221122221211112111222112122222222112112122121122111111111", "positions_angstrom": [[8.395, 6.532, 11.968], [2.01, 2.312, 11.789], [6.864, 2.358, 9.976], [8.991, 2.382, 6.226], [5.299, 9.043, 7.125], [9.316, 6.219, 5.14], [2.881, 1.826, 10.503], [9.596, 1.102, 11.176], [4.609, 7.704, 7.708], [1.918, 5.176, 11.163], [6.772, 2.089, 11.574], [1.737, 10.107, 9.964], [9.418, 9.768, 7.487], [10.086, 10.134, 11.619], [6.87, 5.616, 9.371], [0.492, 5.786, 11.622], [4.352, 5.064, 9.479], [3.86, 3.095, 8.013], [1.38, 1.75, 6.585], [6.755, 5.609, 5.132], [2.945, 6.377, 11.514], [4.863, 7.57, 9.305], [10.026, 8.776, 5.139], [5.055, 3.831, 5.873], [6.618, 3.481, 12.379], [0.421, 2.019, 11.458], [8.08, 2.36, 7.58], [5.46, 6.145, 9.922], [9.438, 5.41, 11.458], [0.235, 4.526, 16.2], [10.437, 7.407, 7.337], [8.264, 1.44, 12.077], [5.292, 5.45, 5.806], [2.692, 6.386, 6.157], [2.587, 0.796, 9.283], [8.342, 5.941, 8.766], [5.723, 6.308, 11.511], [9.35, 5.27, 9.824], [0.071, 2.704, 6.498], [8.96, 0.892, 5.521], [1.922, 4.573, 9.637], [0.695, 9.239, 10.843], [9.213, 4.092, 12.387], [2.654, 7.564, 12.615], [9.948, 10.167, 5.989], [8.339, 5.241, 7.325], [8.464, 3.611, 5.307], [7.65, 1.477, 8.859], [9.041, 1.048, 9.639], [1.41, 8.409, 11.991], [5.085, 2.73, 14.612], [4.161, 2.634, 6.491], [5.199, 0.071, 7.64], [8.218, 5.172, 5.706], [0.951, 0.298, 5.986], [2.693, 2.35, 5.819], [10.4, 7.28, 5.707], [2.547, 5.174, 7.25], [3.906, 0.121, 8.618], [10.379, 8.398, 9.733], [8.208, 7.57, 8.606], [5.4, 6.366, 7.173], [3.919, 6.022, 5.122], [6.625, 0.3, 8.347], [1.715, 1.569, 8.148], [2.229, 3.882, 12.08], [4.995, 1.237, 6.514], [9.597, 8.398, 8.337], [3.162, 4.442, 8.578], [3.12, 7.67, 7.051], [1.366, 6.71, 5.305], [6.903, 7.096, 12.315], [7.862, 2.468, 14.657], [1.754, 9.727, 21.873], [1.755, 6.229, 21.878], [5.249, 7.891, 16.165], [4.292, 4.533, 17.741], [1.752, 2.727, 21.874], [5.526, 9.693, 12.717], [0.433, 7.698, 16.176], [3.854, 0.964, 17.692], [2.964, 6.181, 17.056], [0.114, 2.782, 18.251], [5.763, 4.633, 16.338], [2.629, 1.653, 13.15], [4.159, 4.479, 19.864], [6.841, 8.638, 11.782], [9.408, 4.485, 19.863], [2.905, 7.978, 21.449], [5.387, 9.616, 18.206], [2.866, 9.656, 17.548], [9.412, 7.977, 19.864], [2.782, 1.376, 15.84], [2.901, 0.978, 21.446], [6.68, 0.98, 20.06], [9.372, 4.548, 17.761], [0.319, 9.727, 20.344], [5.57, 6.229, 20.348], [1.515, 6.109, 15.69], [6.818, 6.385, 15.772], [9.405, 0.984, 19.861], [1.434, 4.479, 20.059], [9.445, 9.731, 21.812], [9.443, 2.732, 21.814], [5.209, 6.269, 18.32], [9.447, 6.229, 21.82], [5.656, 0.974, 11.882], [8.177, 6.059, 17.341], [9.522, 7.811, 17.602], [6.42, 9.634, 16.298], [6.684, 4.48, 20.058], [0.159, 1.163, 16.24], [7.756, 0.602, 16.677], [2.47, 3.881, 15.149], [4.155, 0.979, 19.864], [7.006, 6.229, 21.877], [4.196, 9.73, 21.822], [6.507, 10.071, 14.348], [1.335, 2.761, 16.529], [8.15, 0.98, 21.446], [0.096, 6.199, 18.302], [4.196, 6.226, 21.817], [8.155, 7.978, 21.448], [1.439, 7.978, 20.058], [2.901, 4.477, 21.448], [7.003, 2.731, 21.875], [6.686, 7.978, 20.06], [5.566, 2.73, 20.348], [7.005, 9.728, 21.874], [9.34, 1.124, 17.7], [2.848, 2.904, 17.858], [5.567, 9.728, 20.349], [7.917, 8.274, 16.39], [10.192, 9.715, 18.119], [0.316, 2.729, 20.345], [8.147, 2.983, 17.453], [8.153, 4.48, 21.447], [1.43, 0.978, 20.057], [6.488, 2.549, 16.206], [0.318, 6.23, 20.348], [5.366, 2.746, 18.146], [4.038, 7.981, 17.755], [4.161, 7.984, 19.867], [4.193, 2.728, 21.816], [6.531, 7.112, 13.883], [7.908, 3.831, 13.556], [7.948, 5.116, 14.712], [8.074, 0.73, 14.048], [1.141, 9.822, 16.645], [2.215, 6.866, 14.022], [5.278, 0.885, 16.362], [3.88, 8.6, 12.787], [3.411, 2.464, 14.531]]}, "structure_after_r2SCAN": {"cell_angstrom": [10.5, 10.5, 27.0], "elements": "O Si O Si O O O Si Si Si Si O O O O O O O Si O O O O O O O O Si Si O O O Si Si Si Si O O O O O Si O Si Si O O Si O O O Si Si Si O O Si O O O O O O O O O O Si Si O O Si O O O O Hf O Hf O Hf O O O O O O O Hf O O O O Hf O Hf Hf Hf Hf Hf O O O O O O O O Hf Hf O O O O O O O O Hf Hf O O Hf O Hf O O Hf O Hf O Hf O O Hf O Hf O Hf Hf O Hf O O O Ge O Li Li O O O Ge", "tags": "111000110111011110001100110111010010110011110001111000000001000001000001122112111111121221121221221122221211112111222112122222222112112122121122111111111", "positions_angstrom": [[8.38, 6.59, 11.94], [1.941, 2.349, 11.7], [6.843, 2.406, 9.903], [8.991, 2.382, 6.226], [5.299, 9.043, 7.125], [9.316, 6.219, 5.14], [2.862, 1.878, 10.45], [9.548, 1.152, 11.132], [4.609, 7.704, 7.708], [1.89, 5.2, 11.141], [6.705, 2.123, 11.49], [1.746, 10.126, 9.991], [9.418, 9.768, 7.487], [10.068, 10.207, 11.615], [6.867, 5.612, 9.362], [0.463, 5.775, 11.638], [4.348, 5.053, 9.483], [3.86, 3.095, 8.013], [1.38, 1.75, 6.585], [6.755, 5.609, 5.132], [2.9, 6.418, 11.473], [4.854, 7.562, 9.302], [10.026, 8.776, 5.139], [5.055, 3.831, 5.873], [6.523, 3.52, 12.275], [0.354, 2.108, 11.344], [8.08, 2.36, 7.58], [5.458, 6.136, 9.912], [9.403, 5.436, 11.456], [0.012, 4.534, 16.005], [10.437, 7.407, 7.337], [8.201, 1.493, 12.011], [5.292, 5.45, 5.806], [2.692, 6.386, 6.157], [2.587, 0.8, 9.275], [8.342, 5.941, 8.766], [5.714, 6.306, 11.497], [9.345, 5.273, 9.825], [0.071, 2.704, 6.498], [8.96, 0.892, 5.521], [1.907, 4.594, 9.62], [0.662, 9.288, 10.847], [9.137, 4.131, 12.389], [2.597, 7.596, 12.578], [9.948, 10.167, 5.989], [8.339, 5.241, 7.325], [8.464, 3.611, 5.307], [7.633, 1.482, 8.837], [9.01, 1.032, 9.604], [1.329, 8.426, 11.997], [4.91, 2.734, 14.449], [4.161, 2.634, 6.491], [5.199, 0.071, 7.64], [8.218, 5.172, 5.706], [0.951, 0.298, 5.986], [2.693, 2.35, 5.819], [10.4, 7.28, 5.707], [2.547, 5.174, 7.25], [3.906, 0.121, 8.618], [10.367, 8.438, 9.734], [8.208, 7.57, 8.606], [5.4, 6.366, 7.173], [3.919, 6.022, 5.122], [6.625, 0.3, 8.347], [1.715, 1.569, 8.148], [2.218, 3.901, 12.045], [4.995, 1.237, 6.514], [9.597, 8.398, 8.337], [3.162, 4.442, 8.578], [3.12, 7.67, 7.051], [1.366, 6.71, 5.305], [6.882, 7.16, 12.252], [7.702, 2.493, 14.562], [1.503, 9.742, 21.682], [1.504, 6.244, 21.687], [5.015, 7.913, 15.982], [4.048, 4.548, 17.552], [1.502, 2.742, 21.683], [5.462, 9.716, 12.572], [0.202, 7.712, 15.98], [3.613, 0.961, 17.511], [2.718, 6.199, 16.929], [-0.109, 2.802, 18.06], [5.532, 4.635, 16.18], [2.476, 1.629, 13.052], [3.908, 4.494, 19.673], [6.799, 8.675, 11.647], [9.158, 4.5, 19.672], [2.654, 7.993, 21.258], [5.141, 9.624, 18.026], [2.626, 9.655, 17.338], [9.162, 7.992, 19.673], [2.562, 1.389, 15.681], [2.651, 0.992, 21.255], [6.429, 0.995, 19.87], [9.143, 4.563, 17.568], [0.068, 9.742, 20.153], [5.319, 6.244, 20.157], [1.297, 6.12, 15.551], [6.582, 6.413, 15.68], [9.155, 0.999, 19.67], [1.183, 4.494, 19.868], [9.194, 9.746, 21.621], [9.192, 2.747, 21.623], [4.993, 6.284, 18.12], [9.196, 6.244, 21.629], [5.588, 1.0, 11.745], [7.949, 6.091, 17.217], [9.31, 7.833, 17.425], [6.196, 9.651, 16.128], [6.433, 4.495, 19.867], [-0.086, 1.194, 16.034], [7.509, 0.621, 16.556], [2.31, 3.909, 15.025], [3.904, 0.994, 19.673], [6.755, 6.244, 21.686], [3.945, 9.745, 21.631], [6.398, 10.131, 14.2], [1.11, 2.776, 16.349], [7.9, 0.994, 21.255], [-0.12, 6.208, 18.107], [3.945, 6.242, 21.626], [7.904, 7.993, 21.257], [1.188, 7.993, 19.867], [2.651, 4.492, 21.257], [6.752, 2.746, 21.684], [6.435, 7.992, 19.869], [5.315, 2.745, 20.157], [6.754, 9.743, 21.683], [9.12, 1.144, 17.517], [2.606, 2.912, 17.699], [5.316, 9.743, 20.158], [7.687, 8.302, 16.28], [9.976, 9.736, 17.933], [0.066, 2.744, 20.154], [7.923, 3.0, 17.306], [7.902, 4.494, 21.256], [1.18, 0.993, 19.866], [6.26, 2.546, 16.065], [0.068, 6.245, 20.157], [5.124, 2.754, 17.96], [3.8, 7.997, 17.571], [3.91, 8.0, 19.676], [3.942, 2.744, 21.625], [6.476, 7.25, 13.804], [7.773, 3.863, 13.485], [7.734, 5.154, 14.624], [7.99, 0.752, 13.975], [0.903, 9.832, 16.383], [2.166, 6.892, 13.975], [5.038, 0.882, 16.188], [3.814, 8.642, 12.717], [3.235, 2.484, 14.404]]}, "run_times": ["melt and quench of 2 cells with the learned potential PET-MAD, 64 runs (153 atoms): 1,897 to 5,195 s each on 4 vCPUs (AMD EPYC, Intel Xeon).", "r²SCAN relaxation, 127 runs (153 atoms): 91 to 842 s each on 16 vCPUs (AMD EPYC, Intel Xeon).", "HSE06 single point, 4 runs (153 atoms): 380 to 517 s each on 16 vCPUs (AMD EPYC)."]}